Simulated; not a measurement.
{"formula": "Ba4Mn3ZrO12", "space_group": "R-3m", "property": "phonon spectrum", "method": {"name": "harmonic phonons by finite displacements in r²SCAN+U", "program": "The DFT code for the forces and phonopy 4.13 for the interpolation, with our own scripts for the force constants and sums", "known_error": "In our tests of r²SCAN on magnetic insulators, mostly with a U, the highest optical frequency at Γ, without any longitudinal shift, was typically 1% from the measured one and at worst 35% (17 crystals), and the entropy, which lacks the spins' part, up to 22% too low (4)."}, "notes": ["The force constants are from frozen waves at 4 distinct wavevectors, on a superlattice that is at least 11 Å across.", "The LO–TO splitting is from Born charges and ε∞ found by perturbation theory with PBEsol+U, on the crystal as relaxed in PBEsol+U, with a U of 3.9 eV on Mn, so the longitudinal modes and the highest frequency are less sure than the rest.", "The sums over the modes are given whether or not the crystal survives to each temperature, and leave out anharmonicity, thermal expansion and the spins' part.", "An instability between the calculated wavevectors could be missed, as could a weak one to a uniform strain.", "The Debye temperature is that of a Debye spectrum with the same mean frequency, and can lie far from the usual one, which rests on the sound waves.", "The dispersion's lines are in the reciprocal axes of the conventional cell, and run from Γ up to the wave that doubles the primitive cell. A point with * is interpolated, which is least sure for the lowest branches, and can make a real mode imaginary. At ζ = 0 the longitudinal modes have their shift for that direction.", "Wavevectors q are in the reciprocal axes of the conventional cell.", "The remaining notes are on the crystal's structure and ground state.", "In our tests on oxides, the gap in r²SCAN with a U missed measured ones by 0.5 eV on average, and was about as often too wide as too narrow.", "r²SCAN+U can choose the wrong magnetic order, or give one to a crystal that really has none."], "values": {"has_imaginary_modes": false, "highest_frequency_cm-1": 791, "optical_frequencies_at_gamma_cm-1": [89, 89, 91, 91, 91, 96, 96, 106, 116, 116, 141, 144, 144, 145, 145, 171, 171, 219, 243, 243, 243, 244, 250, 250, 287, 291, 302, 302, 332, 333, 333, 378, 378, 395, 395, 413, 419, 419, 431, 431, 431, 432, 432, 466, 538, 538, 544, 544, 566, 566, 566, 566, 580, 624, 648, 697, 791], "frequencies_at_zone_boundary_cm-1": {"q = (0, 0, 3/2)": [44, 44, 62, 62, 82, 87, 90, 102, 105, 105, 112, 112, 141, 141, 143, 143, 166, 166, 167, 170, 172, 175, 248, 248, 256, 256, 271, 275, 301, 301, 332, 332, 342, 374, 375, 375, 401, 401, 408, 418, 418, 430, 430, 432, 432, 452, 533, 533, 548, 548, 563, 563, 567, 567, 580, 586, 646, 664, 743, 791], "q = (1/2, 0, 1/2)": [72, 79, 83, 84, 85, 97, 102, 103, 104, 104, 120, 124, 142, 145, 156, 169, 177, 190, 191, 204, 218, 238, 255, 256, 259, 264, 271, 290, 292, 297, 321, 332, 333, 350, 371, 388, 405, 406, 416, 418, 418, 428, 432, 435, 451, 461, 466, 521, 533, 537, 543, 564, 571, 573, 588, 625, 626, 684, 700, 777], "q = (0, 1/2, 1)": [74, 77, 82, 85, 87, 93, 102, 104, 104, 108, 116, 124, 143, 146, 153, 166, 176, 208, 208, 216, 220, 220, 225, 232, 246, 252, 292, 300, 311, 315, 319, 322, 333, 361, 365, 366, 394, 405, 415, 418, 418, 428, 431, 439, 446, 464, 472, 521, 536, 536, 540, 566, 570, 572, 589, 628, 630, 683, 697, 774]}, "dispersion_cm-1": {"(ζ, 0, 0)": {"ζ = 0": [0, 0, 0, 89, 90, 91, 91, 91, 96, 96, 106, 116, 116, 141, 144, 144, 145, 162, 171, 184, 219, 243, 243, 243, 244, 250, 283, 287, 291, 302, 323, 332, 333, 351, 378, 378, 395, 395, 413, 419, 420, 431, 431, 432, 432, 434, 466, 538, 538, 544, 557, 566, 566, 566, 580, 624, 648, 687, 697, 791], "ζ = 3/4*": [63, 63, 75, 83, 86, 91, 101, 105, 108, 108, 109, 115, 135, 142, 149, 165, 167, 170, 179, 182, 197, 212, 250, 250, 256, 268, 273, 287, 298, 303, 326, 330, 335, 367, 367, 381, 398, 402, 404, 418, 426, 429, 432, 440, 445, 449, 483, 533, 536, 545, 549, 553, 564, 569, 600, 614, 642, 672, 711, 784], "ζ = 3/2": [74, 77, 82, 85, 87, 93, 102, 104, 104, 108, 116, 124, 143, 146, 153, 166, 176, 208, 208, 216, 220, 220, 225, 232, 246, 252, 292, 300, 311, 315, 319, 322, 333, 361, 365, 366, 394, 405, 415, 418, 418, 428, 431, 439, 446, 464, 472, 521, 536, 536, 540, 566, 570, 572, 589, 628, 630, 683, 697, 774]}, "(ζ, ζ, 0)": {"ζ = 0": [0, 0, 0, 89, 90, 91, 91, 91, 96, 96, 106, 116, 116, 141, 144, 144, 145, 162, 171, 184, 219, 243, 243, 243, 244, 250, 283, 287, 291, 302, 323, 332, 333, 351, 378, 378, 395, 395, 413, 419, 420, 431, 431, 432, 432, 434, 466, 538, 538, 544, 557, 566, 566, 566, 580, 624, 648, 687, 697, 791], "ζ = 1/3*": [75, 79, 79, 81, 82, 98, 100, 109, 109, 111, 120, 128, 131, 158, 177, 185, 188, 192, 200, 205, 209, 222, 236, 237, 258, 267, 274, 301, 308, 313, 324, 324, 334, 359, 362, 377, 394, 402, 412, 422, 430, 431, 433, 438, 445, 462, 465, 513, 538, 545, 546, 552, 553, 587, 609, 611, 626, 686, 702, 769], "ζ = 1/2": [74, 77, 82, 85, 87, 93, 102, 104, 104, 108, 116, 124, 143, 146, 153, 166, 176, 208, 208, 216, 220, 220, 225, 232, 246, 252, 292, 300, 311, 315, 319, 322, 333, 361, 365, 366, 394, 405, 415, 418, 418, 428, 431, 439, 446, 464, 472, 521, 536, 536, 540, 566, 570, 572, 589, 628, 630, 683, 697, 774]}, "(0, 0, ζ)": {"ζ = 0": [0, 0, 0, 89, 89, 91, 91, 95, 96, 96, 116, 116, 123, 141, 144, 144, 145, 145, 171, 171, 219, 243, 243, 244, 250, 250, 260, 287, 291, 302, 302, 333, 333, 378, 378, 393, 395, 395, 413, 419, 419, 431, 431, 432, 432, 440, 538, 538, 544, 544, 566, 566, 566, 566, 580, 580, 648, 657, 730, 791], "ζ = 3/4*": [24, 24, 56, 77, 77, 91, 93, 100, 100, 100, 115, 115, 133, 140, 140, 147, 147, 151, 168, 168, 201, 220, 246, 246, 252, 252, 257, 284, 303, 303, 321, 332, 332, 377, 377, 385, 398, 398, 410, 418, 418, 430, 430, 432, 432, 447, 535, 535, 546, 546, 564, 564, 567, 567, 579, 584, 647, 661, 736, 791], "ζ = 3/2": [44, 44, 62, 62, 82, 87, 90, 102, 105, 105, 112, 112, 141, 141, 143, 143, 166, 166, 167, 170, 172, 175, 248, 248, 256, 256, 271, 275, 301, 301, 332, 332, 342, 374, 375, 375, 401, 401, 408, 418, 418, 430, 430, 432, 432, 452, 533, 533, 548, 548, 563, 563, 567, 567, 580, 586, 646, 664, 743, 791]}}, "density_of_states": {"bin_width_cm-1": 40, "percent_of_modes": [0, 5, 15, 6, 8, 5, 7, 6, 5, 6, 11, 5, 1, 8, 5, 3, 1, 3, 0, 2]}, "mean_frequency_cm-1": 329, "mean_frequency_by_element_cm-1": {"Ba": 103, "Mn": 342, "Zr": 232, "O": 410}, "debye_temperature_of_the_mean_frequency_K": 632, "widest_gap_cm-1": 26, "branch_groups": [{"branches": 33, "range_cm-1": [0, 342], "kinetic_energy_percent": {"O": 41, "Ba": 36, "Mn": 14}}, {"branches": 24, "range_cm-1": [350, 648], "kinetic_energy_percent": {"O": 82, "Mn": 17}}, {"branches": 2, "range_cm-1": [657, 743], "kinetic_energy_percent": {"O": 90}}, {"branches": 1, "range_cm-1": [769, 791], "kinetic_energy_percent": {"O": 95}}], "zero_point_energy_meV_per_atom": 61.2, "vibrational_free_energy_meV_per_atom": {"50 K": 61, "100 K": 59, "200 K": 49, "298 K": 30, "600 K": -63, "1000 K": -242}, "vibrational_entropy_J_per_K_mol_atoms": {"50 K": 1.7, "100 K": 5.8, "200 K": 14.3, "298 K": 21.4, "600 K": 36.7, "1000 K": 48.9}, "isochoric_heat_capacity_J_per_K_mol_atoms": {"50 K": 3.7, "100 K": 8.7, "200 K": 16.0, "298 K": 19.7, "600 K": 23.4, "1000 K": 24.3}, "isochoric_specific_heat_at_298_K_J_per_g_K": 0.395, "mean_on_site_force_constant_N_per_m": {"Ba": 99, "Mn": 455, "Zr": 341, "O": 184}, "rms_displacement_along_one_axis_at_298_K_Å": {"Ba": 0.08, "Mn": 0.057, "Zr": 0.056, "O": 0.081}, "rms_displacement_along_one_axis_at_0_K_Å": {"Ba": 0.036, "Mn": 0.034, "Zr": 0.031, "O": 0.057}, "rms_displacement_by_axis_at_298_K_Å": {"Ba": {"c": 0.089, "perpendicular to c": 0.076}, "Mn": {"c": 0.055, "perpendicular to c": 0.058}, "Zr": {"c": 0.056, "perpendicular to c": 0.056}, "O": {"c": 0.08, "perpendicular to c": 0.081}}}, "structure": {"cell": {"a": 5.742, "c": 28.176}, "sites": [["Ba", "6c", 0, 0, 0.2147], ["Ba", "6c", 0, 0, 0.3705], ["Mn", "3a", 0, 0, 0], ["Mn", "6c", 0, 0, 0.0887], ["Zr", "3b", 0, 0, 0.5], ["O", "18h", 0.1466, 0.8534, 0.9569], ["O", "18h", 0.1606, 0.8394, 0.1245]], "relaxed_in": "r²SCAN+U (U = 1.7 eV on Mn)", "starting_structure": "a calculated one from the Open Quantum Materials Database"}, "ground_state": {"method": "r²SCAN+U", "program": "dft", "energy_above_hull_meV_per_atom": 0, "magnetic_order": "antiferromagnetic"}, "notes_on_the_results": {"notes": ["The optical frequencies at Γ are without the shift of the longitudinal modes, which takes none above the highest.", "The zone's boundary is listed only where a wave doubles the cell. The softest mode there has 50% of its kinetic energy on Ba, 22% on O, 16% on Zr and 12% on Mn, and moves the atoms mostly perpendicular to c.", "The forces are those of its calculated antiferromagnetic order at 0 K."]}, "run_times": {"this_property": ["r²SCAN+U single point, 67 runs (spin-polarised): from 24 s (40 atoms, 64 k-points) to 3.3 min (80 atoms, 32 k-points) on 16 vCPUs, summing to 2.3 h.", "PBEsol+U single point (40 atoms, 16 k-points, spin-polarised): 19 s on 4 vCPUs (AMD EPYC).", "PBEsol+U single point (40 atoms, 100 k-points, spin-polarised): 15 s on 16 vCPUs (AMD EPYC).", "PBEsol+U relaxation (40 atoms, 16 k-points, spin-polarised, 6 steps): 16 s on 16 vCPUs (AMD EPYC).", "PBEsol+U single point with band energies, 2 runs (40 atoms, 100 k-points, spin-polarised): 25 s (bands at 22 k-points) and 32 s (bands at 35 k-points) on 16 vCPUs (AMD EPYC).", "PBEsol+U DFPT permittivity and Born charges with their ground state (40 atoms, 49 k-points, further k-points of its own for the field's response, spin-polarised): 2.1 min on 16 vCPUs (AMD EPYC).", "phonopy, phonon spectrum and thermal properties from given force constants (20 atoms): 10 s on 4 vCPUs (AMD EPYC).", "phonopy, phonon density of states from given force constants (20 atoms): 5 s on 4 vCPUs (AMD EPYC).", "phonopy, phonon dispersion from given force constants (20 atoms): 2 s on 4 vCPUs (AMD EPYC).", "Together these used 37 vCPU-hours."]}}